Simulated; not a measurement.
{"step": "CHNH2* → CHNH* + H*", "face": "δ-Ni₂Si(100)", "about": "Part of a network of reactions for the thermal atomic layer deposition of Ni2Si on itself. The slab was cut from the crystal at rev-vdW-DF2's lattice (a = 5.016, b = 3.715, c = 7.040 Å), and is 6.9 Å thick, with its lowest 44% of atoms held and Ni outermost. In rev-vdW-DF2 it had the lowest surface energy, by only 1 to 3%, of 57 endings of 9 low-index faces that aren't polar, each in its smallest cell, at chemical potentials midway between those of the film's equilibria with its two neighbouring solids. In rev-vdW-DF2's tests of this slab with Cl, CO and an adatom, a finer k-mesh than the energies' moved an energy of adsorption by up to 0.007 eV (0.5%), a wider cell (where the site was the same) by 0.009 eV (0.7%), and more held layers by 0.07 eV (5.0%), where the percentages are of those energies' mean size. The film is taken to be this form of the crystal, though it may grow in another, or be amorphous.", "method": "Plane-wave PAW DFT in our DFT code. rev-vdW-DF2 made the structures and vibrations, from starts that learned potentials proposed, and r²SCAN+rVV10, optB88-vdW and RPBE are single points on those structures. optB88-vdW is close kin to rev-vdW-DF2, so their agreement shows little, and RPBE has no dispersion, so it binds large fragments too weakly. A star marks what is adsorbed. Each fragment is alone in its cell on a clean face, where a film that grows is crowded and rough. Energies are electronic, with no zero-point energy unless they say so. The slab is Ni48Si24, with its lowest 32 atoms held, in a cell of 1.05 nm² by 22.5 Å, with a dipole correction. Its k-mesh is 2×2 shifted for structures and 3×3 for energies, which are extrapolated from a Gaussian smearing of 0.2 eV. Each energy had a search for lower electronic states. rev-vdW-DF2's also tested for a magnet, and the other methods have spin only where it found one. Wavenumbers are with the slab held still, so by the reduced mass the stretch of a bond to one of its atoms is too low, by up to about half where that atom is much the lighter. Reactants and products are each at their lowest found, and apart, from runs that aren't among those timed here. Atoms count as bonded within 1.22 times the sum of their covalent radii plus 0.1 Å, and hollows of different stacking aren't told apart.", "search": "The learned potential PET-MAD began 18 scans and 40 guesses with the bonds half made, and refined the lowest, which it also tried at 24 other places. Another learned potential climbed from 32 copies of the lowest tops. DFT tried 2 of the lowest paths, and a lower one may exist. Moves between sites and conformers are taken to be faster than the step. One calculator jumped between all these structures, which is the likely cause of any warning on its trajectory's energy.", "known_errors": ["Against 15 barriers of small molecules on Ru, Rh, Ir and NiAl, derived from measurements (three are those of functionals that match molecular beams, one of them RPBE), the mean absolute error was 0.41 eV (46% of the mean size) in rev-vdW-DF2, 0.50 (55%) in r²SCAN+rVV10, 0.35 (39%) in optB88-vdW and 0.16 (18%) in RPBE. On average rev-vdW-DF2 put the 7 from the gas 0.56 eV (77%) too low, the 5 splittings on the surface 0.29 eV (31%) too low and the 3 recombinations 0.28 eV (22%) too high. In rev-vdW-DF2, 29 differences between them of over 0.2 eV (0.87 on average) were 58% off, and 86% had the right sign. So rev-vdW-DF2 missed our pass mark (0.2 eV and 25%, with differences under 50% off and 85% right in sign). RPBE met it. Trends between faces are barely tested. No measured case had a halogen, a precursor or a large ligand, or was on Mo or a silicide.", "A random 162 steps were searched again on PET-MAD alone, about three times as hard and from another seed. In rev-vdW-DF2 its top was over 0.1 eV lower (about 14% of a typical barrier) in 24, and that much higher in 11. Only 10 of the lower ones were converged saddles that lead to the products, and those were at most 0.5 eV lower.", "As a test of the program alone, VASP made r²SCAN+rVV10 single points on the same structures for 1099 steps of smaller fragments without spin. Its barriers differed from our DFT code's by a mean 0.004 eV (0.6% of their mean size), and by at most 0.03."], "outcome": "The top is a saddle that was converged on DFT's forces, with a negative curvature along its mode. DFT relaxations from its two sides gave the structures before and after it. Those could stop at 0.05 eV/Å, so either may be a shelf and no true minimum.", "top_above_the_reactants_eV": {"rev-vdW-DF2": 0.85, "r²SCAN+rVV10": 0.89, "optB88-vdW": 0.91, "RPBE": 0.84, "range": "0.07 eV, 8% of their mean size (0.06 eV without RPBE)"}, "reaction_energy_eV": {"rev-vdW-DF2": -0.14, "r²SCAN+rVV10": -0.12, "optB88-vdW": -0.14, "RPBE": -0.18, "range": "0.06 eV, 41% of their mean size (0.02 eV without RPBE)", "signs": "agree"}, "rates": {"about": "By transition-state theory, at kT/h over the highest in free energy of the top and the two sides, with no tunnelling, diffusion or count of equivalent paths. Where two fragments meet, a constant is per site, and is to be multiplied by both coverages. The adsorbate's atoms vibrate harmonically on a rigid slab, with imaginary modes and those under 50 cm⁻¹ raised to that, which understates the entropy of what is loosely bound.", "°C": [200, 300, 400], "forward": {"rev-vdW-DF2_zero_point_change_to_the_top_eV": -0.19, "rev-vdW-DF2_prefactor_over_the_top_at_300_°C_per_s": "1.1e+13", "log10_rate_constant_per_s": {"rev-vdW-DF2": [6.0, 7.3, 8.2], "r²SCAN+rVV10": [5.5, 6.9, 7.9], "optB88-vdW": [5.4, 6.8, 7.8], "RPBE": [6.1, 7.4, 8.3], "range": [0.7, 0.6, 0.5], "range_without_RPBE": [0.6, 0.5, 0.4]}}, "backward": {"rev-vdW-DF2_zero_point_change_to_the_top_eV": -0.03, "rev-vdW-DF2_prefactor_over_the_top_at_300_°C_per_s": "7.5e+12", "log10_rate_constant_per_s": {"rev-vdW-DF2": [2.6, 4.4, 5.7], "r²SCAN+rVV10": [2.3, 4.2, 5.5], "optB88-vdW": [2.0, 4.0, 5.3], "RPBE": [2.3, 4.2, 5.5], "range": [0.6, 0.4, 0.4], "range_without_RPBE": [0.6, 0.4, 0.4]}}}, "in_rev-vdW-DF2": {"apart": {"CHNH2*": "C to 1 Ni and 1 Si; N to 1 Ni", "CHNH*": "C to 1 Ni; N to 1 Ni", "H*": "H to 2 Ni"}, "along_the_path": {"before": {"eV_against_the_top_on_the_structures_mesh": -0.74, "parting_N3–H5_Å": 1.02, "bonded": "C to 2 Ni; N to 1 Ni"}, "top": {"eV_against_the_top_on_the_structures_mesh": 0.0, "parting_N3–H5_Å": 1.37, "bonded": "C to 1 Ni; N to 1 Ni; H to 1 Ni"}, "after": {"eV_against_the_top_on_the_structures_mesh": -0.91, "parting_N3–H5_Å": 2.57, "bonded": "C to 1 Ni; N to 1 Ni; H to 2 Ni"}}, "at_the_top": {"bonds_to_the_slab_Å": {"C1–Ni(s)": [1.85], "N3–Ni(s)": [2.04], "H5–Ni(s)": [1.61]}, "own_bonds_Å": {"C1–H2": 1.11, "C1–N3": 1.32, "N3–H4": 1.02}, "bader_charge_e": -0.18, "bader_charges_e": {"C1": 0.38, "H2": 0.04, "N3": -1.12, "H4": 0.38, "H5": 0.13}, "work_function_eV": {"clean": 4.95, "with_it": 4.24}, "d_band_centre_of_the_bonded_atoms_when_clean_eV": -1.33, "largest_move_of_a_slab_atom_Å": 0.44, "wavenumbers_cm-1": "1209i 110 247 311 374 500 586 828 920 1143 1273 1340 1472 2915 3362", "structure_Å": "C1 0.00 0.00 1.61; H2 -0.53 0.16 2.57; N3 1.07 -0.77 1.73; H4 1.37 -1.08 2.66; H5 2.13 -0.37 0.95; Ni(s) -0.70 0.72 0.06; Ni(s) 1.81 -1.68 0.06"}}, "run_times": ["a search for a fragment's poses with the learned potential PET-MAD (77 atoms): 266 s on 16 vCPUs (AMD EPYC).", "a search for a step's saddles with the learned potential PET-MAD (77 atoms): 1,265 s on 16 vCPUs (Intel Xeon).", "rev-vdW-DF2 search for a saddle and its ends in our DFT code, with the learned potential PET-MAD choosing the steps (77 atoms): 468 s on 16 vCPUs (AMD EPYC).", "rev-vdW-DF2 relaxation of a slab in our DFT code (72 atoms): 23 s on 16 vCPUs (AMD EPYC).", "rev-vdW-DF2 single point on a slab in our DFT code, with a search for lower electronic states, 3 runs (72 to 77 atoms): 21 to 236 s each on 16 vCPUs (AMD EPYC).", "r²SCAN+rVV10 single point on a slab in our DFT code, with a search for lower electronic states, 2 runs (72 to 77 atoms): 89 to 253 s each on 16 vCPUs (AMD EPYC, Intel Xeon).", "optB88-vdW single point on a slab in our DFT code, with a search for lower electronic states, 2 runs (72 to 77 atoms): 32 to 62 s each on 16 vCPUs (AMD EPYC, Intel Xeon).", "RPBE single point on a slab in our DFT code, with a search for lower electronic states, 2 runs (72 to 77 atoms): 26 to 37 s each on 16 vCPUs (AMD EPYC).", "searches for saddles and their ends with a learned potential, and not DFT (77 atoms): 7 s on one shared H100.", "rev-vdW-DF2 force constants of an adsorbate by finite differences in our DFT code (77 atoms): 396 s on 16 vCPUs (AMD EPYC)."]}